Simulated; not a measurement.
{"formula": "ZnSiP2", "space_group": "I-42d", "property": "point defect", "of": {"defect": "P on Zn's site"}, "method": {"name": "DD-RSH-CAM supercell at one k-point, with the atoms held where r²SCAN left them after a search in PBEsol, and corrected for its size", "program": "VASP 6.6.1, with our DFT code for the band gap and the permittivities, and pydefect 0.10.1 for the correction", "known_error": "This sort of defect wasn't checked systematically, but donors' levels deeper than 0.1 eV were 0.4 eV from measured ones on average, and anion vacancies' 0.2 eV."}, "notes": ["Charges from +3 to −1 were calculated, in a supercell of 48 atoms whose images lie 10.0 Å apart. There, at one mean-value k-point, away from Γ, VASP relaxed 17 defect structures with PBEsol, and then, with r²SCAN, the best at each charge that the defect held. A relaxation stops, often at its first step in the second functional, once it is predicted to gain under 4 meV more in the first or 8 meV in the second, and that gain is counted. One that runs out of steps may have up to 50 meV left. The size correction (after Kumagai and Oba) uses a static permittivity of 11.2 to 11.3 by axis.", "Only the nearest neighbours are listed, so longer bonds may be left out.", "The remaining notes are on the crystal's structure and ground state.", "The gap in r²SCAN is typically 20 to 30% too narrow, by our tests."], "caution": "Some of these results are doubtful; see the notes after them.", "values": {"host_band_gap_eV": 2.03, "stable_charges": [3, 2, 1, 0, -1], "transition_levels": [{"charges": "+3/+2", "above_valence_band_eV": 0.22, "below_conduction_band_eV": 1.81}, {"charges": "+2/+1", "above_valence_band_eV": 0.58, "below_conduction_band_eV": 1.45}, {"charges": "+1/0", "above_valence_band_eV": 1.39, "below_conduction_band_eV": 0.64}, {"charges": "0/-1", "above_valence_band_eV": 1.6, "below_conduction_band_eV": 0.43}]}, "structure": {"cell": {"a": 5.378, "c": 10.466}, "sites": [["Zn", "4a", 0, 0, 0], ["Si", "4b", 0, 0, 0.5], ["P", "8d", 0.2668, 0.25, 0.125]], "relaxed_in": "r²SCAN", "starting_structure": "a calculated one from the Open Quantum Materials Database"}, "ground_state": {"method": "r²SCAN", "program": "our DFT code", "energy_above_hull_meV_per_atom": 0, "magnetic_order": "none"}, "notes_on_the_results": {"notes": ["VASP then ran DD-RSH-CAM on five of the defect's structures and on the perfect cell, with the atoms held. Those are the states that were stable in r²SCAN or might become so, and the hybrid hasn't tested any other charge. The valence-band top is the perfect cell's highest level, moved by r²SCAN's step from its k-point to the true top, and the gap of 2.0 eV is DD-RSH-CAM's by our DFT code. DD-RSH-CAM's share of exact exchange falls from 100% at short range to 10% at long range, which is the inverse of the crystal's electronic permittivity, and is half way between at 0.4 Å.", "As the Fermi level rises through the gap, the defect's charge goes from +3 to +2, then +1, then 0, then −1. (+3/+2) lies 0.22 eV above the valence-band top and 1.81 eV below the conduction-band bottom. (+2/+1) lies 0.58 eV above the valence-band top and 1.45 eV below the conduction-band bottom. (+1/0) lies 1.39 eV above the valence-band top and 0.64 eV below the conduction-band bottom. (0/−1) lies 1.60 eV above the valence-band top and 0.43 eV below the conduction-band bottom.", "Counting from the valence-band top, the study from r²SCAN's energies, in HSE06's gap of 2.0 eV, has (+3/+2) at 0.15 eV; (+2/+1) at 0.60 eV; (+1/0) at 1.31 eV; (0/−1) at 1.59 eV. That puts (+3/+2) 1.83 eV, (+2/+1) 1.38 eV, (+1/0) 0.68 eV and (0/−1) 0.40 eV below HSE06's conduction-band bottom.", "At a charge of +3, it has 4 P at 2.29 Å, where Zn had 4 P at 2.36 Å. At a charge of +2, with one unpaired electron and 72% of the atoms' spin on three P, it has 4 P at 2.30 to 2.40 Å, where Zn had 4 P at 2.36 Å. At a charge of +1, it has 4 P at 2.33 to 2.43 Å, where Zn had 4 P at 2.36 Å. At a charge of 0, with one unpaired electron and 74% of the atoms' spin on two P, it has 4 P at 2.25 to 2.70 Å, where Zn had 4 P at 2.36 Å, and lies 0.5 Å off the site. At a charge of −1, it has 3 P at 2.22 to 2.35 Å, where Zn had 4 P at 2.36 Å (of which 1 P is now 3.01 Å away), and lies 0.8 Å off the site.", "That near the valence-band top, and at so high a charge, (+3/+2) may not lie in the gap at all, given the error of the correction for the cell's size.", "The charge 0 is stable by only 0.11 eV, which is within this method's error, so it may not be stable at all."]}, "run_times": {"this_property": ["Our DFT code, r²SCAN DFPT permittivity and Born charges with their ground state (8 atoms, 5×5×5 k-mesh, further k-points of its own for the field's response): 18 s on 16 vCPUs (AMD EPYC).", "Our DFT code, RPA@r²SCAN dielectric matrix at one q-point with its ground state (8 atoms, 4 k-points, 631 empty bands, 150 eV screening cutoff): 8 s on 16 vCPUs (AMD EPYC).", "Our DFT code, DD-RSH-CAM single point (8 atoms, 75 k-points): 14 s on 16 vCPUs (AMD EPYC).", "Our DFT code, DD-RSH-CAM's screened stand-in single point with band energies (8 atoms, 75 k-points, bands at 2 k-points): 34 s on 16 vCPUs (AMD EPYC).", "Our DFT code, r²SCAN single point (8 atoms, 75 k-points): 4 s on 4 vCPUs (AMD EPYC).", "Our DFT code, HSE06 single point with band energies (8 atoms, 75 k-points, bands at 2 k-points): 25 s on 16 vCPUs (AMD EPYC).", "Our DFT code, r²SCAN single point with band energies (8 atoms, 147 k-points, bands at 4 k-points): 4 s on 4 vCPUs (AMD EPYC).", "Our DFT code, r²SCAN DFPT Γ-point phonons, permittivity and Born charges with their ground state (8 atoms, 5×5×5 k-mesh, further k-points of its own for the field's response): 18 s on 16 vCPUs (AMD EPYC).", "pydefect, finite-size charge corrections, 22 runs: 2 to 3 s each on 4 vCPUs, summing to 51 s.", "Its runs, timed or not, include those on the perfect crystal, and the semilocal search for the defect's structures."]}}